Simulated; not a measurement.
{"formula": "MgAg4Zn3", "space_group": "Pmm2", "property": "plasma frequency and Fermi velocity", "method": {"name": "r²SCAN", "program": "The DFT code and BoltzTraP2 26.3.1", "known_error": "In our tests on 28 metals, its plasma frequencies missed the measured ones by 13% in the median and were mostly too high, most of all in the magnets Fe and FeSn, at 1.7 and 2.6 times the measured."}, "notes": ["BoltzTraP2 interpolated the bands from 672 irreducible k-points. The sums over the Fermi surface are at 300 K, without spin–orbit coupling. The plasma frequency is Drude's, unscreened. All electrons are taken to have one mean free path λ, which isn't calculated. Correlations that make electrons heavier are left out."], "caution": "The crystal's structure or ground state is in some doubt; see the notes after the results.", "structure": {"cell": {"a": 2.863, "b": 4.332, "c": 10.481}, "sites": [["Mg", "1a", 0, 0, 0], ["Ag", "1a", 0, 0, 0.2645], ["Ag", "1b", 0, 0.5, 0.5924], ["Ag", "1c", 0.5, 0, 0.753], ["Ag", "1d", 0.5, 0.5, 0.107], ["Zn", "1b", 0, 0.5, 0.8468], ["Zn", "1c", 0.5, 0, 0.4975], ["Zn", "1d", 0.5, 0.5, 0.361]], "relaxed_in": "r²SCAN", "starting_structure": "a calculated one from the Alexandria database"}, "values": {"plasma_frequency_eV": 7.73, "rms_fermi_velocity_1e5_m_per_s": 12.2, "resistivity_times_mean_free_path_1e-16_ohm_m2": 10.4, "lowest_plasma_frequency_eV": 7.3, "highest_plasma_frequency_eV": 8.24, "resistivity_times_mean_free_path_along_best_axis_1e-16_ohm_m2": 9.66, "resistivity_times_mean_free_path_along_worst_axis_1e-16_ohm_m2": 10.9}, "ground_state": {"method": "r²SCAN", "program": "dft", "energy_above_hull_meV_per_atom": 53, "magnetic_order": "none"}, "notes_on_the_results": {"notes": ["The plasma frequency is 8.24 eV along b, 7.63 along c and 7.30 along a, with a root mean square of 7.73. On their own k-mesh, these sums have 0.25 states per eV and atom at the Fermi level.", "The resistivity times λ is 9.66 × 10⁻¹⁶ Ω m² along b, 10.9 along a and 10.9 along c, with a harmonic mean of 10.4.", "The remaining notes are on the crystal's structure and ground state.", "Another structure of this formula, one from Alexandria in space group P4/mmm, lies 41 meV per atom below the crystal."]}, "run_times": {"this_property": ["r²SCAN single point with band energies (8 atoms, 330 k-points, bands at 115 k-points): 20 s on 4 vCPUs (Intel Xeon).", "r²SCAN single point with band energies, 4 runs (8 atoms, 330 k-points): from 8 s (bands at 285 k-points) to 30 s (bands at 320 k-points) on 16 vCPUs, summing to 86 s.", "BoltzTraP2, band interpolation and Boltzmann transport, 3 runs (8 atoms, 5 bands): from 12 s (285 irreducible k-points) to 17 s (672 irreducible k-points) on 4 vCPUs (AMD EPYC), summing to 44 s.", "Together these used 27 vCPU-minutes."]}}